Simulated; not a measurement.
{"formula": "MnNb2O6", "space_group": "Pbcn", "property": "the electronic and static permittivities, Born charges and optical vibrations at Γ", "method": {"name": "the dielectric response, starting from the crystal as relaxed in revPBE", "program": "our DFT code", "run_in": "revPBE", "as_run": ["Our DFT code calculated the response to a field and the vibrations at Γ by perturbation theory in revPBE, for the relaxed crystal, in its magnetic order."], "by_quantity": ["birefringence: revPBE, of the electrons alone, at long wavelengths; in size", "refractive index: revPBE, of the electrons alone, at long wavelengths"], "in_general": "Perturbation theory gives the electronic permittivity and, except in most magnets, the Born charges. Where it can't take the ground state's functional, another stands in. Harmonic vibrations give the ions' part. Against measurements, r²SCAN's electronic permittivity was typically 5% off (HSE06's 2%), at worst 31% high or 66% low, and the top frequency 3%. Across 120 crystals, r²SCAN's static permittivity was typically 4% off below 20, and 21% above. Our DFT code gives the electrons' response and force constants. A repeat uses VASP. Our own scripts take slopes where runs give only forces or Berry phases, impose symmetry and sum rules, find the modes, and apply Gonze and Lee's formulas."}, "notes": ["Our DFT code calculated the response to a field and the vibrations at Γ by perturbation theory in revPBE, for the relaxed crystal, in its magnetic order."], "values": {"electronic_permittivity": 6.36, "static_permittivity": 30.9, "refractive_index": 2.523, "birefringence": 0.148, "lowest_optical_vibration_at_Γ_in_cm⁻¹": 56, "highest_vibration_at_Γ_without_the_longitudinal_shift_in_cm⁻¹": 793, "highest_vibration_at_Γ_with_the_longitudinal_shift_in_cm⁻¹": 797}, "structure": {"cell": {"a": 14.571, "b": 5.9, "c": 5.126}, "sites": [["Mn", "4c", 0, 0.176, 0.25], ["Nb", "8d", 0.1621, 0.3197, 0.7604], ["O", "8d", 0.0809, 0.1222, 0.9079], ["O", "8d", 0.0989, 0.3983, 0.4408], ["O", "8d", 0.2451, 0.3693, 0.0892]], "relaxed_in": "revPBE", "starting_structure": "a measured one from the Crystallography Open Database"}, "notes_on_the_results": {"notes": ["Electronic permittivity ε∞, with the ions held: 6.60 along a, 5.88 along b and 6.62 along c, with a mean of 6.36. Well below the gap and above the vibrations, the mean gives a refractive index of 2.523, and the birefringence is 0.148.", "Born charges in e, as means over directions: Mn +2.92 (principal values +2.67, +2.69 and +3.41), Nb +6.19 (principal values +5.07, +6.27 and +7.23), O1 −2.23 (principal values −4.06, −1.53 and −1.08), O2 −2.57 (principal values −4.30, −2.30 and −1.10), O3 −2.86 (principal values −5.23, −2.42 and −0.93).", "Static permittivity, with the ions free and the cell held: 25.8 along a, 26.6 along b and 40.3 along c, with a mean of 30.9. Of the 24.6 that the ions add to the mean, 8.00 comes from the vibration at 193 cm⁻¹ (kinetic energy 64% O, 20% Mn and 16% Nb), 3.65 from that at 160 cm⁻¹ (62% Mn, 24% O and 14% Nb) and 2.21 from that at 197 cm⁻¹ (93% O). The lowest vibration that adds 0.1 or more is at 98 cm⁻¹ (48% Mn, 33% Nb and 19% O), and adds 0.16. The polar vibrations' mean frequency, weighted by what each adds and taken over inverse squares, is 199 cm⁻¹.", "Optical vibrations at Γ, without the longitudinal shift, run from 56 to 793 cm⁻¹, and number 105. The lowest one's kinetic energy is 69% Nb and 30% O, and the highest one's 84% O and 16% Nb. With the field that a long polar wave brings, the highest frequency in any direction is 797 cm⁻¹."]}, "run_times": {"this_calculation": ["Our DFT code, revPBE DFPT Γ-point phonons, permittivity and Born charges with their ground state (36 atoms, 40 k-points, 160-point k-mesh for the field's response in a reduced basis, spin-polarised): 88 min on 16 vCPUs (Intel Xeon)."]}}